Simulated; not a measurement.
{"formula": "Sr2Pd6AlAs", "space_group": "R-3m", "property": "electric field gradients and quadrupole couplings", "method": {"name": "r²SCAN", "program": "dft", "known_error": "In our tests on 74 crystals, 83 quadrupole couplings of various elements lay typically 10% from the measured ones, and within 25% four times in five, though small ones can be far off."}, "notes": ["The gradients are for atoms at rest. Vzz is the tensor's principal value of largest size. A coupling is the size of eQVzz/h, for the isotope's tabulated quadrupole moment Q (Stone, IAEA, INDC(NDS)-0833, 2021)."], "caution": "Some of these results are doubtful; see the notes after them.", "structure": {"cell": {"a": 6.633, "c": 16.619}, "sites": [["Sr", "6c", 0, 0, 0.2824], ["Pd", "18h", 0.1365, 0.8635, 0.1141], ["Al", "3a", 0, 0, 0], ["As", "3b", 0, 0, 0.5]], "relaxed_in": "r²SCAN", "starting_structure": "a calculated one from the Alexandria database"}, "values": {"sites": {"Sr": {"Vzz_1e21_V_per_m2": -2.84, "asymmetry": 0.0, "isotope": "87Sr", "quadrupole_coupling_size_MHz": 20.9, "highest_NQR_line_MHz": 3.48}, "Pd": {"Vzz_1e21_V_per_m2": null}, "Al": {"Vzz_1e21_V_per_m2": -5.72, "asymmetry": 0.0, "isotope": "27Al", "quadrupole_coupling_size_MHz": 20.3, "highest_NQR_line_MHz": 6.09}, "As": {"Vzz_1e21_V_per_m2": 5.43, "asymmetry": 0.0, "Vzz_axis": "along c", "isotope": "75As", "quadrupole_coupling_size_MHz": 40.9, "highest_NQR_line_MHz": 20.4}}}, "ground_state": {"method": "r²SCAN", "program": "dft", "energy_above_hull_meV_per_atom": 103, "magnetic_order": "none"}, "notes_on_the_results": {"notes": ["In 10²¹ V/m², Vzz comes out as −10.3 (asymmetry 0.79) at Pd. That isn't given as a value, since it's what is left of large parts that cancel, on which our codes have disagreed.", "By Löwdin's projections, As's p orbital along the axis of Vzz holds 1.27 electrons, and the two across it 1.25 each on average. These counts move charge from anions to cations, so they compare only between sites with like neighbours, and to about 0.03 electron. In our tests an imbalance of under 0.2 electron followed the gradient poorly.", "At Sr and Al, a coarser mesh of k-points may change the gradient by up to a quarter, or by 0.04 × 10²¹ V/m² where it is small.", "The remaining notes are on the crystal's structure and ground state.", "The ground state's bands, in r²SCAN, touch or overlap only slightly, and that functional can close a real gap."]}, "run_times": {"this_property": ["r²SCAN single point with electric field gradients, 2 runs (10 atoms): 11 s (1,024 k-points) and 24 s (2,000 k-points) on 16 vCPUs.", "r²SCAN single point (10 atoms, 432 k-points): 26 s on 4 vCPUs (AMD EPYC).", "Together these used 11 vCPU-minutes."]}}